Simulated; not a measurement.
{"formula": "Bi2CdPtO6", "space_group": "R3", "property": "electric field gradients and quadrupole couplings", "method": {"name": "r²SCAN", "program": "dft", "known_error": "In our tests on 74 crystals, 83 quadrupole couplings of various elements lay typically 10% from the measured ones, and within 25% four times in five, though small ones can be far off."}, "notes": ["The gradients are for atoms at rest. Vzz is the tensor's principal value of largest size. A coupling is the size of eQVzz/h, for the isotope's tabulated quadrupole moment Q (Stone, IAEA, INDC(NDS)-0833, 2021, and for Bi arXiv:2503.19488). A site's number counts its element's sites in the structure's order. The gradients are calculated with harder PAW data than usual, which can change the gradients at elements other than Bi by about a tenth.", "Spin–orbit coupling is left out, which can move the gradients at and beside Bi and Pt. In our tests it moved some heavy elements' by next to nothing, and Bi's in Bi₂Se₃ by over half.", "The remaining notes are on the crystal's structure and ground state.", "The gap of an oxide of Zn, Cd, In or tetravalent Sn in r²SCAN is often half the real one."], "structure": {"cell": {"a": 5.821, "c": 14.244}, "sites": [["Bi", "3a", 0, 0, 0], ["Bi", "3a", 0, 0, 0.4906], ["Cd", "3a", 0, 0, 0.2251], ["Pt", "3a", 0, 0, 0.7058], ["O", "9b", 0.0785, 0.3423, 0.776], ["O", "9b", 0.0939, 0.7073, 0.2821]], "relaxed_in": "r²SCAN", "starting_structure": "a calculated one from the Alexandria database"}, "values": {"sites": {"Bi1": {"Vzz_1e21_V_per_m2": -14.9, "asymmetry": 0.0, "Vzz_axis": "along c", "isotope": "209Bi", "quadrupole_coupling_size_MHz": 152, "highest_NQR_line_MHz": 25.4}, "Bi2": {"Vzz_1e21_V_per_m2": -18.8, "asymmetry": 0.0, "Vzz_axis": "along c", "isotope": "209Bi", "quadrupole_coupling_size_MHz": 192, "highest_NQR_line_MHz": 32.0}, "Cd": {"Vzz_1e21_V_per_m2": 6.51, "asymmetry": 0.0}, "Pt": {"Vzz_1e21_V_per_m2": null}, "O1": {"Vzz_1e21_V_per_m2": 8.65, "asymmetry": 0.64, "isotope": "17O", "quadrupole_coupling_size_MHz": 5.35, "highest_NQR_line_MHz": 1.5}, "O2": {"Vzz_1e21_V_per_m2": 9.32, "asymmetry": 0.55, "isotope": "17O", "quadrupole_coupling_size_MHz": 5.77, "highest_NQR_line_MHz": 1.64}}}, "ground_state": {"method": "r²SCAN", "program": "dft", "energy_above_hull_meV_per_atom": 60, "magnetic_order": "none"}, "notes_on_the_results": {"notes": ["In 10²¹ V/m², Vzz comes out as +1.39 (asymmetry 0.00) at Pt. That isn't given as a value, since it's what is left of large parts that cancel, on which our codes have disagreed.", "By Löwdin's projections, Bi1's p orbital along the axis of Vzz holds 0.59 electrons, and the two across it 0.55 each on average; Bi2's p orbital along the axis of Vzz holds 0.60 electrons, and the two across it 0.54 each on average. These counts move charge from anions to cations, so they compare only between sites with like neighbours, and to about 0.03 electron. In our tests an imbalance of under 0.2 electron followed the gradient poorly."]}, "run_times": {"this_property": ["r²SCAN single point with electric field gradients (10 atoms, 7×7×7 k-mesh, 800 eV cutoff): 59 s on 4 vCPUs (Intel Xeon).", "r²SCAN single point (10 atoms, 7×7×7 k-mesh): 36 s on 4 vCPUs (Intel Xeon).", "Together these used 6.3 vCPU-minutes."]}}